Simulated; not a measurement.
{"step": "Cu(dmap)* → Cu(CH3N(CH3)CH2C(CH3)O)* + H*", "abbreviations": {"dmap": "1-dimethylamino-2-propoxide, C5H12NO"}, "face": "Cu(111)", "about": "Part of a network of reactions for the thermal atomic layer deposition of Cu on itself. The slab was cut from the crystal at rev-vdW-DF2's lattice (a = 3.608 Å), and is 6.2 Å thick, with its lowest 50% of atoms held. In rev-vdW-DF2's tests of this slab with Cl, CO and an adatom, a finer k-mesh than the energies' moved an energy of adsorption by up to 0.02 eV (1.4%), a wider cell (where the site was the same) by 0.03 eV (2.2%), and more held layers by 0.04 eV (3.0%), where the percentages are of those energies' mean size.", "method": "Plane-wave PAW DFT in our DFT code. rev-vdW-DF2 made the structures and vibrations, from starts that learned potentials proposed, and r²SCAN+rVV10, optB88-vdW and RPBE are single points on those structures. optB88-vdW is close kin to rev-vdW-DF2, so their agreement shows little, and RPBE has no dispersion, so it binds large fragments too weakly. A star marks what is adsorbed. Each fragment is alone in its cell on a clean face, where a film that grows is crowded and rough. Energies are electronic, with no zero-point energy unless they say so. The slab is Cu64, with its lowest 32 atoms held, in a cell of 0.90 nm² by 25 Å, with a dipole correction. Its k-mesh is 2×2 shifted for structures and 4×4 shifted for energies, which are extrapolated from a Gaussian smearing of 0.2 eV. Each energy had a search for lower electronic states. rev-vdW-DF2's also tested for a magnet, and the other methods have spin only where it found one. Wavenumbers are with the slab held still, so by the reduced mass the stretch of a bond to one of its atoms is too low, by up to about half where that atom is much the lighter. Reactants and products are each at their lowest found, and apart, from runs that aren't among those timed here. Atoms count as bonded within 1.22 times the sum of their covalent radii plus 0.1 Å, and hollows of different stacking aren't told apart.", "search": "The learned potential PET-MAD began 18 scans and 40 guesses with the bonds half made, and refined the lowest, which it also tried at 24 other places. Another learned potential climbed from 32 copies of the lowest tops. DFT tried 4 of the lowest paths, and a lower one may exist. Moves between sites and conformers are taken to be faster than the step. One calculator jumped between all these structures, which is the likely cause of any warning on its trajectory's energy.", "known_errors": ["Against 15 barriers of small molecules on Ru, Rh, Ir and NiAl, derived from measurements (three are those of functionals that match molecular beams, one of them RPBE), the mean absolute error was 0.41 eV (46% of the mean size) in rev-vdW-DF2, 0.50 (55%) in r²SCAN+rVV10, 0.35 (39%) in optB88-vdW and 0.16 (18%) in RPBE. On average rev-vdW-DF2 put the 7 from the gas 0.56 eV (77%) too low, the 5 splittings on the surface 0.29 eV (31%) too low and the 3 recombinations 0.28 eV (22%) too high. In rev-vdW-DF2, 29 differences between them of over 0.2 eV (0.87 on average) were 58% off, and 86% had the right sign. So rev-vdW-DF2 missed our pass mark (0.2 eV and 25%, with differences under 50% off and 85% right in sign). RPBE met it. Trends between faces are barely tested. No measured case had a halogen, a precursor or a large ligand, or was on Mo or a silicide.", "In all 26 whole reactions that were checked against tabulated enthalpies (of metal halides, carbonyls and RuO₄), all four methods put the way from the gaseous precursor to the film too far uphill, by a mean 1.6 to 1.9 eV a molecule (47% to 57% of the mean size). Their spread doesn't show this error, and how it's shared among the steps is unknown.", "A random 162 steps were searched again on PET-MAD alone, about three times as hard and from another seed. In rev-vdW-DF2 its top was over 0.1 eV lower (about 14% of a typical barrier) in 24, and that much higher in 11. Only 10 of the lower ones were converged saddles that lead to the products, and those were at most 0.5 eV lower.", "As a test of the program alone, VASP made r²SCAN+rVV10 single points on the same structures for 1099 steps of smaller fragments without spin. Its barriers differed from our DFT code's by a mean 0.004 eV (0.6% of their mean size), and by at most 0.03."], "outcome": "The top is a saddle that was converged on DFT's forces, with a negative curvature along its mode. DFT relaxations from its two sides gave the structures before and after it. Those could stop at 0.05 eV/Å, so either may be a shelf and no true minimum.", "top_above_the_reactants_eV": {"rev-vdW-DF2": 1.26, "r²SCAN+rVV10": 1.38, "optB88-vdW": 1.29, "RPBE": 1.12, "range": "0.26 eV, 21% of their mean size (0.12 eV without RPBE)"}, "reaction_energy_eV": {"rev-vdW-DF2": 0.36, "r²SCAN+rVV10": 0.46, "optB88-vdW": 0.39, "RPBE": -0.01, "range": "0.47 eV, 154% of their mean size (0.10 eV without RPBE)", "signs": "too near zero to tell"}, "rates": {"about": "By transition-state theory, at kT/h over the highest in free energy of the top and the two sides, with no tunnelling, diffusion or count of equivalent paths. Where two fragments meet, a constant is per site, and is to be multiplied by both coverages. The adsorbate's atoms vibrate harmonically on a rigid slab, with imaginary modes and those under 50 cm⁻¹ raised to that, which understates the entropy of what is loosely bound.", "°C": [200, 300, 400], "forward": {"rev-vdW-DF2_zero_point_change_to_the_top_eV": -0.2, "rev-vdW-DF2_prefactor_over_the_top_at_300_°C_per_s": "3.2e+13", "log10_rate_constant_per_s": {"rev-vdW-DF2": [2.1, 4.2, 5.7], "r²SCAN+rVV10": [0.8, 3.1, 4.8], "optB88-vdW": [1.8, 3.9, 5.5], "RPBE": [3.6, 5.4, 6.7], "range": [2.8, 2.3, 1.9], "range_without_RPBE": [1.3, 1.1, 0.9]}}, "backward": {"rev-vdW-DF2_zero_point_change_to_the_top_eV": -0.02, "rev-vdW-DF2_prefactor_over_the_top_at_300_°C_per_s": "2.0e+12", "log10_rate_constant_per_s": {"rev-vdW-DF2": [2.9, 4.6, 5.7], "r²SCAN+rVV10": [2.6, 4.4, 5.6], "optB88-vdW": [2.9, 4.6, 5.8], "RPBE": [0.4, 2.5, 4.0], "range": [2.5, 2.1, 1.8], "range_without_RPBE": [0.3, 0.2, 0.2]}}}, "in_rev-vdW-DF2": {"apart": {"Cu(dmap)*": "Cu to 4 Cu; O to 3 Cu", "Cu(CH3N(CH3)CH2C(CH3)O)*": "Cu to 3 Cu", "H*": "H to 3 Cu"}, "along_the_path": {"before": {"eV_against_the_top_on_the_structures_mesh": -0.93, "parting_C6–H7_Å": 1.12, "bonded": "Cu to 3 Cu; O to 2 Cu"}, "top": {"eV_against_the_top_on_the_structures_mesh": 0.0, "parting_C6–H7_Å": 1.79, "bonded": "Cu to 3 Cu; H to 1 Cu; O to 1 Cu"}, "after": {"eV_against_the_top_on_the_structures_mesh": -0.68, "parting_C6–H7_Å": 4.62, "bonded": "Cu to 3 Cu; H to 2 Cu"}}, "at_the_top": {"bonds_to_the_slab_Å": {"Cu1–Cu(s)": [2.4, 2.4, 2.45], "H7–Cu(s)": [1.68], "O8–Cu(s)": [2.11]}, "own_bonds_Å": {"C2–C6": 1.51, "Cu1–H7": 1.71, "C6–O8": 1.27, "C6–C9": 1.54, "Cu1–N12": 2.06, "C9–N12": 1.49, "N12–C13": 1.48, "N12–C17": 1.48}, "bader_charge_e": -0.13, "bader_charges_e": {"Cu1": 0.27, "C2": 0.01, "C6": 0.83, "O8": -1.14, "C9": 0.28, "N12": -0.94, "C13": 0.29, "C17": 0.31}, "work_function_eV": {"clean": 5.02, "with_it": 3.29}, "d_band_centre_of_the_bonded_atoms_when_clean_eV": -2.44, "largest_move_of_a_slab_atom_Å": 0.13, "wavenumbers_cm-1": "451i 26 49 55 83 96 113 127 139 172 187 221 234 249 264 295 330 367 446 491 522 556 764 847 857 897 973 975 1013 1067 1085 1093 1148 1167 1191 1224 1258 1323 1336 1389 1393 1396 1416 1428 1431 1437 1451 1454 1463 2839 2884 2888 2906 2977 2989 2990 3010 3029 3033 3070", "structure_Å": "Cu1 0.00 0.00 1.86; C2 2.38 2.18 3.53; H3 2.89 2.23 4.50; H4 1.30 2.35 3.68; H5 2.77 2.97 2.88; C6 2.70 0.84 2.89; H7 1.38 0.98 1.69; O8 3.78 0.75 2.23; C9 2.21 -0.49 3.49; H10 2.60 -1.27 2.82; H11 2.71 -0.62 4.48; N12 0.74 -0.72 3.64; C13 0.50 -2.18 3.75; H14 -0.58 -2.36 3.82; H15 0.87 -2.68 2.85; H16 1.00 -2.59 4.64; C17 0.18 -0.06 4.84; H18 -0.90 -0.26 4.88; H19 0.33 1.02 4.79; H20 0.66 -0.45 5.76; Cu(s) 0.08 -1.42 -0.07; Cu(s) -1.22 0.87 -0.02; Cu(s) 1.34 0.88 0.01; Cu(s) 3.96 0.85 0.13"}}, "run_times": ["a search for a fragment's poses with the learned potential PET-MAD (84 atoms): 716 s on 16 vCPUs (Intel Xeon).", "a search for a step's saddles with the learned potential PET-MAD (84 atoms): 730 s on 16 vCPUs (Intel Xeon).", "rev-vdW-DF2 search for a saddle and its ends in our DFT code, with the learned potential PET-MAD choosing the steps, 2 runs (84 atoms): 2,365 to 3,806 s each on 16 vCPUs (Intel Xeon).", "rev-vdW-DF2 relaxation of a slab in our DFT code (64 atoms): 33 s on 16 vCPUs (AMD EPYC).", "rev-vdW-DF2 single point on a slab in our DFT code, with a search for lower electronic states, 3 runs (64 to 84 atoms): 22 to 507 s each on 16 vCPUs (AMD EPYC).", "r²SCAN+rVV10 single point on a slab in our DFT code, with a search for lower electronic states, 2 runs (64 to 84 atoms): 210 to 910 s each on 16 vCPUs (AMD EPYC, Intel Xeon).", "optB88-vdW single point on a slab in our DFT code, with a search for lower electronic states, 2 runs (64 to 84 atoms): 73 to 75 s each on 16 vCPUs (AMD EPYC, Intel Xeon).", "RPBE single point on a slab in our DFT code, with a search for lower electronic states, 2 runs (64 to 84 atoms): 50 to 158 s each on 16 vCPUs (AMD EPYC, Intel Xeon).", "searches for saddles and their ends with a learned potential, and not DFT (84 atoms): 17 s on one shared H100.", "rev-vdW-DF2 force constants of an adsorbate by finite differences in our DFT code, 4 runs (84 atoms): 637 to 1,057 s each on 16 vCPUs (Intel Xeon)."]}